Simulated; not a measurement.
{"formula": "CsIr2As2", "space_group": "I4/mmm", "property": "optical response and colour of a metal", "method": {"name": "r²SCAN", "program": "dft", "known_error": "In our tests on 21 metals, its reflectance near 633 nm missed the measured one by 4 percentage points in the median, but by 19 to 28 in copper, TiN and AuAl₂, and in an earlier test by 38 in VN."}, "notes": ["The spectrum is that of independent particles, without local fields or spin–orbit coupling. The free electrons' damping isn't calculated, but taken as 0.1 eV. The transitions between bands are smeared by 0.1 eV, and their lifetimes, which would smooth peaks and dips, are left out.", "A reflectance is a flat surface's at normal incidence, and the colour is that of its mirror reflection in daylight. They and ε are means over polarisations. The film is free-standing and has that mean ε, and the sunlight is AM1.5G. The sphere is far smaller than the wavelength, and a value for a range is a mean over photon energy.", "The lowest plasmon is taken as the first energy at which ε₁ rises through zero with an ε₂ under 2, or under 5 if that zero is sharp. The strongest peak of energy loss can lie far higher. Over 8 eV ε₁ often grazes zero, so the plasmon can be many eV wide, and another zero could have counted. Its energy hasn't been tested against measurement."], "structure": {"cell": {"a": 4.034, "c": 14.808}, "sites": [["Cs", "2a", 0, 0, 0], ["Ir", "4d", 0, 0.5, 0.25], ["As", "4e", 0, 0, 0.343]], "relaxed_in": "r²SCAN", "starting_structure": "a calculated one from the Materials Project"}, "values": {"unscreened_plasma_energy_of_free_electrons_eV": 3.3, "least_unscreened_plasma_energy_over_polarisations_eV": 1.6, "polarisation_of_plasmon_and_onset": "across c", "lowest_plasmon_eV": 22.19, "interband_onset_eV": null, "reflectance_percent": {"450 nm": 39, "550 nm": 38, "633 nm": 32, "650 nm": 32}, "permittivity_at_633_nm": {"ε1": 9.6, "ε2": 7.0}, "interband_ε2": {"0.5 eV": 0.24, "0.75 eV": 0.97, "1 eV": 2.4, "1.25 eV": 5.6, "1.5 eV": 7.0, "2 eV": 7.1, "3 eV": 11, "5 eV": 4.7}, "colour_CIELAB": {"L*": 67, "a*": -5, "b*": -3, "C*": 5}, "sunlight_absorbed_by_an_opaque_piece_percent": 64, "daylight_through_a_10_nm_film_percent": 38, "width_of_hyperbolic_range_eV": 0.24, "absorption_of_a_small_sphere_in_water_um2_per_um3": {"400 to 700 nm": 12, "700 to 1350 nm": 5.4}, "mean_interband_ε2_from_800_to_2500_nm": 3.3}, "ground_state": {"method": "r²SCAN", "program": "dft", "energy_above_hull_meV_per_atom": 0, "magnetic_order": "none"}, "notes_on_the_results": {"notes": ["The free electrons' plasma energy is 3.30 eV (3.9 across c and 1.6 along c). The plasmon is given for light polarised across c, where the crystal conducts best. That polarisation's ε₁ first rises through zero at 0.93 eV, but with an ε₂ of 4.4 that is too damped to count as a plasmon. With such a loss a zero counts only if its width is under a fifth of its energy, and this one's width is 0.21 eV, which depends on the assumed damping. The lowest zero that is sharp, or has little loss, is the plasmon at 22.19 eV. By axis, the lowest plasmons are: none under 8 eV (a zero at 0.93 eV is too damped) across c and 0.55 eV along c.", "Up to 8 eV, the mean ε₂ of the transitions between bands has local peaks of 12 at 2.5 eV, 12 at 4.2 eV and 6.6 at 6.3 eV. For light polarised across c, the ε₂ of the transitions between bands is already over 1 at 0.3 eV, the lowest energy that is looked at, so no onset is given. But it falls under 1 higher up. Counting only energies below 5 eV, it stays there longest from 0.31 eV, and that stretch ends at 0.68 eV. A clear window, in which it stays under 1 just above the plasmon, is looked for only where the plasmon lies under 5 eV.", "At 633 nm, depending on the polarisation, it reflects 35% across c and 26% along c, a contrast of 9 points.", "Between 0.5 and 5 eV, a small sphere of it in water absorbs with its most prominent peak at 0.86 eV, where its cross-section for each volume is 14 μm² per μm³ and ε is −3.1 + 4.4i for the polarisation that absorbs most. By 5 eV that cross-section has risen further, to 65. The sphere's plasmon needs ε₁ near −3.5 and a small ε₂.", "From 0.59 eV to 0.83 eV the crystal is hyperbolic: ε₁ is negative for one polarisation and positive for another, and in both larger in size than ε₂. The loss matters least at 0.66 eV, where ε is −18 + 6.0i across c and 3.1 + 1.0i along c. Its lower end is set by the positive ε₁, and just beyond it ε is 1.1 + 1.4i along c. Its upper end is set by the negative ε₁, and just beyond it ε is −4.2 + 4.4i across c."]}, "run_times": {"this_property": ["r²SCAN single point with independent-particle optics (5 atoms, 512 k-points, 83 bands, k·p interpolation between the k-points): 65 s on 4 vCPUs (Intel Xeon)."]}}